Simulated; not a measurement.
{"series": "H on the dangling bonds in a stack of Si₂N₂O on Si(001)", "what_changes": "the site", "about": "These values are gathered from the members' own records, and the series may have further members that aren't given here. A pair of members is compared in the methods that have both. The methods disagree on it if two put it in opposite orders, each by more than any stated margin, and it's otherwise too close to tell if one is within that margin. Signs are counted likewise. A percentage is null where the mean size is within the margin. Agreement between methods doesn't show that they're right.", "quantities": [{"quantity": "the binding energy against the free atoms or radicals, in eV, with the Fermi level at mid-gap in Si", "methods_and_checks": ["Plane-wave PAW DFT, with waves that fade out about a cutoff of 510 eV and end at 561, the one k-point (¼, ¼, ¼) and 0.01 eV of Gaussian smearing. The meta-GGA r²SCAN and the screened hybrid HSE06 each relaxed all the atoms, at a fixed lattice. The learned potential PET-MAD proposed the forms. Each defect is in its lowest held charge, and a group such as OH is whole unless a note says otherwise. A layer's band edges are calculated apart, in the same functional on a k-mesh, and lined up by the potential at its inner atoms. They are the bulk material's, and lack a thin layer's confinement, though a monolayer's are those of the lone sheet. A crystal's have r²SCAN's shift from spin–orbit coupling, which nothing else has, and a glass's lie in the tails of its bands. Against 10 measured activation energies of H₂'s reaction with dangling bonds and of the H's loss, with zero-point terms, HSE06 was 0.35 eV off on average (16% of their size). That missed our marks, but beat predicting no change between like cases. The others' mean misses were: HISS 0.36 eV (17%), r²SCAN 0.39 eV (18%). At the Si and Ge of a channel, its barriers counted from H₂ in the gas were on average 0.33 eV too low (21%), and its energies to free an H atom 0.48 eV too high (18%). Some of the measured barriers count from H₂ dissolved in the oxide, which could move that first error by 0.1 eV (6%) either way. Those are all in Si, SiGe, SiC or SiO₂, and no other material's, passivant's or step's energy was checked. r²SCAN's anharmonic X–H stretches were on average 2.6% from 12 measured ones, some of them on free surfaces. That failed our check, as it did no better between like cases than predicting no change. Against 10 measured levels of dangling bonds at Si and SiC under SiO₂, HSE06 was 0.58 eV off on average (28% of the gap). That failed our check, as it did no better between like cases than predicting no change. On Si its +1/0 levels were on average 0.31 eV too low (28%), and its 0/−1 levels 0.13 eV too high (12%). On SiC those of a C adatom over a second-layer C, which may not be the measured centre, were 2.01 eV too high (62%). Against 46 measured levels of main-group defects in bulk crystals, placed in the middle of such stacks' channels, HSE06 gave a value for 43, and was 0.13 eV off on average (7% of the gap). That missed our marks, but beat predicting no change between like cases. Against 24 measured levels of transition metals placed likewise, HSE06 was 0.18 eV off on average (13% of the gap). That passed our check. Against 9 measured levels in insulators, which are less surely assigned, HSE06 gave a value for 7, and was 0.54 eV off on average (8% of the insulator's calculated gap), mostly too low. That missed our marks, but beat predicting no change between like cases. Against 36 measured valence offsets at insulators, HSE06 was 0.73 eV off on average (36% of their size), mostly too low. That missed our marks, but beat predicting no change between like cases. HSE06's isotropic hyperfine couplings were a median of 22% from 9 measured ones. That missed our marks, but beat predicting no change between like cases."], "members": [{"member": "a dangling bond on N, backed by two Si, at H168, 4.7 Å into the amorphous Si₂N₂O from interface 2, Si(001) under Si₂N₂O", "note": "At mid-gap HSE06 has the charge −1 when bare, and 0 with the passivant.", "HSE06": 4.23, "HISS": 4.41, "r²SCAN": 4.11}, {"member": "a dangling bond on N, backed by two Si, at H170, 4.6 Å into the amorphous Si₂N₂O from interface 1, Si(001) under Si₂N₂O", "note": "At mid-gap HSE06 has the charge −1 when bare, and 0 with the passivant.", "HSE06": 3.79, "HISS": 3.94, "r²SCAN": 3.66}, {"member": "a dangling bond on N, backed by two Si, at H172, 3.2 Å into the amorphous Si₂N₂O from interface 2, Si(001) under Si₂N₂O", "note": "At mid-gap HSE06 has the charge −1 when bare, and 0 with the passivant.", "HSE06": 4.46, "HISS": 4.67, "r²SCAN": 4.32}, {"member": "a dangling bond on N, backed by two Si, at H174, 0.4 Å into the amorphous Si₂N₂O from interface 1, Si(001) under Si₂N₂O", "note": "At mid-gap HSE06 has the charge +1 when bare, and 0 with the passivant. Bare: In HSE06's charge 0 every held start rebonded, so that the defect left the site at which it was made, or spread into the glass. A level to a charge that stayed includes that rearrangement, which needn't be undone when the carrier returns. Bare: In r²SCAN charge −1 lies 0.29 eV lower, by its relaxation alone, once the defect has moved to a site nearby, which isn't counted here.", "HSE06": 3.01, "HISS": 3.07, "r²SCAN": 2.97}, {"member": "a dangling bond on Si, backed by three Si (a centre of the Pb family), at H119, 0.9 Å into the Si from interface 1, Si(001) under Si₂N₂O", "HSE06": 3.23, "HISS": 3.31, "r²SCAN": 3.24}, {"member": "a dangling bond on Si, backed by three Si, at H120, 1.0 Å into the Si from interface 2, Si(001) under Si₂N₂O", "HSE06": 3.29, "HISS": 3.36, "r²SCAN": 3.31}, {"member": "a dangling bond on Si, backed by two N and one O, at H176, 3.4 Å into the amorphous Si₂N₂O from interface 2, Si(001) under Si₂N₂O", "note": "At mid-gap HSE06 has the charge +1 when bare, and 0 with the passivant. At the valence edge the capped site is only metastable, as HSE06 puts it 1.76 eV over the bare defect and a separate proton. The energies given are the capped site's, and no form with the H as a proton beside the bare defect is counted.", "HSE06": 2.47, "HISS": 2.51, "r²SCAN": 2.72}, {"member": "a dangling bond on Si, backed by two N and one O, at H178, 3.5 Å into the amorphous Si₂N₂O from interface 1, Si(001) under Si₂N₂O", "HSE06": 4.08, "HISS": 4.16, "r²SCAN": 4.09}], "agreement": {"margin": 0.05, "all methods": {"on_each_member's_sign": {"agree": 8, "disagree": 0}, "on_each_pair's_order": {"agree": 26, "disagree": 0, "too_close_to_tell": 2}}, "HISS against HSE06": {"on_each_member's_sign": {"agree": 8, "disagree": 0}, "on_each_pair's_order": {"agree": 27, "disagree": 0, "too_close_to_tell": 1}, "mean_difference": 0.109, "mean_absolute_difference_as_percent_of_the_mean_size": 3.0, "mean_absolute_difference_in_changes_between_members_as_percent_of_their_mean_size": 8.8}, "r²SCAN against HSE06": {"on_each_member's_sign": {"agree": 8, "disagree": 0}, "on_each_pair's_order": {"agree": 27, "disagree": 0, "too_close_to_tell": 1}, "mean_difference": -0.0175, "mean_absolute_difference_as_percent_of_the_mean_size": 2.5, "mean_absolute_difference_in_changes_between_members_as_percent_of_their_mean_size": 17.0}}}, {"quantity": "the energy that passivation takes up, in eV, with atoms exchanged with their elements and the Fermi level at mid-gap in Si", "methods_and_checks": ["Plane-wave PAW DFT, with waves that fade out about a cutoff of 510 eV and end at 561, the one k-point (¼, ¼, ¼) and 0.01 eV of Gaussian smearing. The meta-GGA r²SCAN and the screened hybrid HSE06 each relaxed all the atoms, at a fixed lattice. The learned potential PET-MAD proposed the forms. Each defect is in its lowest held charge, and a group such as OH is whole unless a note says otherwise. A layer's band edges are calculated apart, in the same functional on a k-mesh, and lined up by the potential at its inner atoms. They are the bulk material's, and lack a thin layer's confinement, though a monolayer's are those of the lone sheet. A crystal's have r²SCAN's shift from spin–orbit coupling, which nothing else has, and a glass's lie in the tails of its bands. Against 10 measured activation energies of H₂'s reaction with dangling bonds and of the H's loss, with zero-point terms, HSE06 was 0.35 eV off on average (16% of their size). That missed our marks, but beat predicting no change between like cases. The others' mean misses were: HISS 0.36 eV (17%), r²SCAN 0.39 eV (18%). At the Si and Ge of a channel, its barriers counted from H₂ in the gas were on average 0.33 eV too low (21%), and its energies to free an H atom 0.48 eV too high (18%). Some of the measured barriers count from H₂ dissolved in the oxide, which could move that first error by 0.1 eV (6%) either way. Those are all in Si, SiGe, SiC or SiO₂, and no other material's, passivant's or step's energy was checked. r²SCAN's anharmonic X–H stretches were on average 2.6% from 12 measured ones, some of them on free surfaces. That failed our check, as it did no better between like cases than predicting no change. Against 10 measured levels of dangling bonds at Si and SiC under SiO₂, HSE06 was 0.58 eV off on average (28% of the gap). That failed our check, as it did no better between like cases than predicting no change. On Si its +1/0 levels were on average 0.31 eV too low (28%), and its 0/−1 levels 0.13 eV too high (12%). On SiC those of a C adatom over a second-layer C, which may not be the measured centre, were 2.01 eV too high (62%). Against 46 measured levels of main-group defects in bulk crystals, placed in the middle of such stacks' channels, HSE06 gave a value for 43, and was 0.13 eV off on average (7% of the gap). That missed our marks, but beat predicting no change between like cases. Against 24 measured levels of transition metals placed likewise, HSE06 was 0.18 eV off on average (13% of the gap). That passed our check. Against 9 measured levels in insulators, which are less surely assigned, HSE06 gave a value for 7, and was 0.54 eV off on average (8% of the insulator's calculated gap), mostly too low. That missed our marks, but beat predicting no change between like cases. Against 36 measured valence offsets at insulators, HSE06 was 0.73 eV off on average (36% of their size), mostly too low. That missed our marks, but beat predicting no change between like cases. HSE06's isotropic hyperfine couplings were a median of 22% from 9 measured ones. That missed our marks, but beat predicting no change between like cases."], "members": [{"member": "a dangling bond on N, backed by two Si, at H168, 4.7 Å into the amorphous Si₂N₂O from interface 2, Si(001) under Si₂N₂O", "note": "At mid-gap HSE06 has the charge −1 when bare, and 0 with the passivant.", "HSE06": -1.97, "HISS": -2.15, "r²SCAN": -1.78}, {"member": "a dangling bond on N, backed by two Si, at H170, 4.6 Å into the amorphous Si₂N₂O from interface 1, Si(001) under Si₂N₂O", "note": "At mid-gap HSE06 has the charge −1 when bare, and 0 with the passivant.", "HSE06": -1.53, "HISS": -1.67, "r²SCAN": -1.33}, {"member": "a dangling bond on N, backed by two Si, at H172, 3.2 Å into the amorphous Si₂N₂O from interface 2, Si(001) under Si₂N₂O", "note": "At mid-gap HSE06 has the charge −1 when bare, and 0 with the passivant.", "HSE06": -2.19, "HISS": -2.41, "r²SCAN": -1.98}, {"member": "a dangling bond on N, backed by two Si, at H174, 0.4 Å into the amorphous Si₂N₂O from interface 1, Si(001) under Si₂N₂O", "note": "At mid-gap HSE06 has the charge +1 when bare, and 0 with the passivant. Bare: In HSE06's charge 0 every held start rebonded, so that the defect left the site at which it was made, or spread into the glass. A level to a charge that stayed includes that rearrangement, which needn't be undone when the carrier returns. Bare: In r²SCAN charge −1 lies 0.29 eV lower, by its relaxation alone, once the defect has moved to a site nearby, which isn't counted here.", "HSE06": -0.74, "HISS": -0.81, "r²SCAN": -0.64}, {"member": "a dangling bond on Si, backed by three Si (a centre of the Pb family), at H119, 0.9 Å into the Si from interface 1, Si(001) under Si₂N₂O", "HSE06": -0.97, "HISS": -1.05, "r²SCAN": -0.91}, {"member": "a dangling bond on Si, backed by three Si, at H120, 1.0 Å into the Si from interface 2, Si(001) under Si₂N₂O", "HSE06": -1.02, "HISS": -1.1, "r²SCAN": -0.98}, {"member": "a dangling bond on Si, backed by two N and one O, at H176, 3.4 Å into the amorphous Si₂N₂O from interface 2, Si(001) under Si₂N₂O", "note": "At mid-gap HSE06 has the charge +1 when bare, and 0 with the passivant. At the valence edge the capped site is only metastable, as HSE06 puts it 1.76 eV over the bare defect and a separate proton. The energies given are the capped site's, and no form with the H as a proton beside the bare defect is counted.", "HSE06": -0.2, "HISS": -0.25, "r²SCAN": -0.38}, {"member": "a dangling bond on Si, backed by two N and one O, at H178, 3.5 Å into the amorphous Si₂N₂O from interface 1, Si(001) under Si₂N₂O", "HSE06": -1.81, "HISS": -1.9, "r²SCAN": -1.75}], "agreement": {"margin": 0.05, "all methods": {"on_each_member's_sign": {"agree": 8, "disagree": 0}, "on_each_pair's_order": {"agree": 26, "disagree": 0, "too_close_to_tell": 2}}, "HISS against HSE06": {"on_each_member's_sign": {"agree": 8, "disagree": 0}, "on_each_pair's_order": {"agree": 27, "disagree": 0, "too_close_to_tell": 1}, "mean_difference": -0.114, "mean_absolute_difference_as_percent_of_the_mean_size": 8.7, "mean_absolute_difference_in_changes_between_members_as_percent_of_their_mean_size": 8.4}, "r²SCAN against HSE06": {"on_each_member's_sign": {"agree": 8, "disagree": 0}, "on_each_pair's_order": {"agree": 26, "disagree": 0, "too_close_to_tell": 2}, "mean_difference": 0.085, "mean_absolute_difference_as_percent_of_the_mean_size": 10.0, "mean_absolute_difference_in_changes_between_members_as_percent_of_their_mean_size": 17.1}}}]}